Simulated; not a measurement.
{"formula": "Ba8AuBi5", "space_group": "I-4", "property": "spin–orbit splittings at the band edges", "method": {"name": "r²SCAN with spin–orbit coupling", "program": "dft", "known_error": "In our tests on 11 semiconductors with no atom heavier than tellurium, r²SCAN's split-off energies were typically 5% under the measured ones (in Carrier and Wei, arXiv:cond-mat/0403409), while its gaps are usually too narrow, and its spin splittings have had only one test against measurement (Sakano et al., arXiv:1205.3005)."}, "notes": ["The bands, and so the gap, were made self-consistent with spin–orbit coupling, with no atom moved.", "Coordinates of k are in the reciprocal axes of the conventional cell.", "The remaining notes are on the crystal's structure and ground state.", "The ground state's two gaps alone don't show whether spin–orbit coupling has inverted the bands.", "Without spin–orbit coupling, the gap in r²SCAN+rVV10 of a compound of Pb, Bi or Po can be far wider than the real one, as it is in PbTe and Bi₂Te₃.", "With spin–orbit coupling a gap in r²SCAN+rVV10 is usually too narrow, unless the bands are inverted, so it needn't be nearer the real one than the gap without."], "caution": "Some of these results are doubtful; see the notes after them.", "values": {"r²SCAN_gap_without_the_coupling_eV": 0.81, "r²SCAN_gap_with_the_coupling_eV": 0.37, "valence_top_at": "near k = (0.29, 0.04, 0)", "conduction_bottom_at": "zone-boundary point k = (0.5, 0.5, 0.5)", "valence_spin_splitting_meV": 170, "conduction_spin_splitting_meV": 68}, "structure": {"cell": {"a": 10.54, "c": 10.526}, "sites": [["Ba", "8g", 0.074, 0.181, 0.3108], ["Ba", "8g", 0.074, 0.3264, 0.9501], ["Au", "2a", 0, 0, 0], ["Bi", "2c", 0, 0.5, 0.25], ["Bi", "8g", 0.1281, 0.2514, 0.6291]], "relaxed_in": "r²SCAN+rVV10", "starting_structure": "a calculated one from the Alexandria database"}, "ground_state": {"method": "r²SCAN+rVV10", "program": "dft", "energy_above_hull_meV_per_atom": 11, "magnetic_order": "none"}, "notes_on_the_results": {"notes": ["In so narrow a gap the coupling may have inverted the bands, which this calculation doesn't check.", "Without the coupling, neither edge is a threefold level that lies clear of the other bands, so no split-off energy is given.", "Spins at the valence edge: the band's two branches lie 166 meV apart. The edge lies 0.176 Å⁻¹ from Γ, where time reversal makes them meet, and 99 meV higher than the band there. At Γ another level lies only 11 meV away, so no one linear coefficient describes it. In the directions that were tried, a step of 0.004 Å⁻¹ parts the two levels nearest the gap as an α of up to 0.59 eV Å would, which doesn't count.", "Spins at the conduction edge: the band's two branches lie 68 meV apart, with their spins along [0 0 1]. The edge is a valley away from the k-points at which time reversal makes them meet, so it has no linear coefficient. Of such points the band comes nearest to the edge at the zone-boundary point k = (0.5, 0, 0.5), 55 meV higher, near which its branches part by 2αk, with α of 0.49 eV Å roughly along [1 0 3], 0.23 roughly along [0 1 0], and next to nothing at right angles to both."]}, "run_times": {"this_property": ["r²SCAN single point, 2 runs (14 atoms): 19 s (3×3×3 k-mesh) and 24 s (4×4×4 k-mesh) on 4 vCPUs (AMD EPYC).", "r²SCAN single point with band energies, 2 runs (14 atoms, 45 k-points): 20 s (bands at 44 k-points) and 20 s (bands at 47 k-points) on 16 vCPUs (AMD EPYC).", "r²SCAN+SOC single point with band energies (14 atoms, 3×3×3 k-mesh, with a search for the band edges over many further k-points): 83 s on 16 vCPUs (AMD EPYC).", "Together these used 36 vCPU-minutes."]}}